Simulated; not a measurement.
{"formula": "La2AgBiS5", "space_group": "Pnma", "property": "surface energy and band edges", "of": {"face": "(1 0 1)", "termination": "2 S, with S at 0.70 Å beneath it as cut"}, "method": {"name": "r²SCAN on a slab, with HSE06 for the band edges that are marked so", "program": "dft", "known_error": "In our tests on ten faces, ionisation energies were on average 0.4 eV off in HSE06 and 0.8 in r²SCAN, and up to 1.1 and 1.7 too low (MgO), and seven faces' affinities 0.3 and 0.4 eV off on average, and up to 0.9 and 1.2; the surface energy is untested."}, "notes": ["The band edges are the crystal's own, and leave out the face's states in the gap.", "The cut parts a slightly buckled plane of atoms, and a face that ends in the whole plane can have very different values.", "The slab is bare and stoichiometric. A learned potential (PET-OMat) chose its cut and starting positions, from which r²SCAN relaxed it, with its middle held. A reconstruction may have been missed.", "The remaining notes are on the crystal's structure and ground state.", "r²SCAN puts Cu's and Ag's filled d levels too high, so such a compound's gap is typically 0.6 to 1.1 eV too narrow, and can close.", "With spin–orbit coupling a gap in r²SCAN is usually too narrow, so it needn't be nearer the real one than the gap without."], "caution": "The crystal's structure or ground state is in some doubt; see the notes after the results.", "structure": {"cell": {"a": 12.074, "b": 4.033, "c": 17.684}, "sites": [["Ag", "4c", 0.1057, 0.25, 0.0061], ["La", "4c", 0.1217, 0.25, 0.405], ["La", "4c", 0.4583, 0.25, 0.3182], ["Bi", "4c", 0.2022, 0.25, 0.6375], ["S", "4c", 0.2, 0.25, 0.8817], ["S", "4c", 0.2416, 0.25, 0.2318], ["S", "4c", 0.3903, 0.25, 0.0299], ["S", "4c", 0.4214, 0.25, 0.5928], ["S", "4c", 0.49, 0.25, 0.8021]], "relaxed_in": "r²SCAN", "starting_structure": "a guess, made by putting other elements into another crystal's structure, and relaxing or resizing it with learned potentials", "slab": {"atoms": 108, "thickness_A": 29.9, "surface_cell": {"a": 4.03, "b": 21.41, "gamma": 90.0}}}, "values": {"surface_energy_J_per_m2": 0.67, "ionisation_energy_eV": 5.97, "electron_affinity_eV": 4.44, "ionisation_energy_hse06_eV": 6.24, "electron_affinity_hse06_eV": 4.34, "gap_at_face_eV": 1.36, "empty_surface_states_below_conduction_bottom_eV": 0.18, "tensile_surface_stress_averaged_over_directions_N_per_m": 0.2, "outer_atoms_move_out_from_slab_middle_A": {"S": {"least": -0.26, "greatest": 0.08}}}, "ground_state": {"method": "r²SCAN", "program": "dft", "energy_above_hull_meV_per_atom": 0, "magnetic_order": "none"}, "notes_on_the_results": {"notes": ["The cut breaks 9.3 La–S (3.00 to 3.53 Å), 6.9 Ag–S (2.55 to 2.83 Å) and 2.3 Bi–S (2.76 Å) bonds per nm², besides 2.3 Ag–La (3.58 Å) contacts, for the two new faces together.", "The values leave out spin–orbit coupling, which takes the crystal's gap from 1.54 to 1.36 eV, and can move both band edges.", "The remaining notes are on the crystal's structure and ground state.", "The ground state's band edges weren't searched for again with spin–orbit coupling, so its gap with that may be too wide."]}, "run_times": {"this_property": ["The learned potential PET-OMat, first guess at the structure, which DFT may not use (36 atoms): 8 s on 4 vCPUs (AMD EPYC).", "The learned potential PET-OMat, screening and relaxations of candidate slabs, 5 runs: from 1.7 min (at most 128 atoms, 1 face) to 6.0 min (at most 128 atoms, 12 faces) on 16 vCPUs (AMD EPYC), summing to 16 min.", "r²SCAN relaxation in a fixed cell, 7 runs (cell with vacuum): from 13 s (36 atoms, 8 k-points, 5 steps) to 1.7 min (72 atoms, 4 k-points, 6 steps) on 16 vCPUs, summing to 6.2 min.", "r²SCAN single point, 8 runs (cell with vacuum): from 7 s (36 atoms, 10 k-points) to 42 s (72 atoms, 5 k-points) on 16 vCPUs, summing to 3.8 min.", "r²SCAN single point, 4 runs (36 atoms): from 24 s (3 k-points, cell with vacuum) to 73 s (20 k-points) on 4 vCPUs (Intel Xeon), summing to 3.1 min.", "r²SCAN single point with band energies, 3 runs (cell with vacuum): from 1.8 min (72 atoms, 10 k-points, bands at 21 k-points) to 3.1 min (108 atoms, 5 k-points, bands at 15 k-points) on 16 vCPUs, summing to 7.1 min.", "r²SCAN single point with band energies, 2 runs (36 atoms, bands at 1 k-point): 39 s (10 k-points) and 46 s (12 k-points) on 4 vCPUs (Intel Xeon).", "HSE06 single point with band energies (36 atoms, 10 k-points, bands at 2 k-points): 58 s on 32 vCPUs (Intel Xeon).", "HSE06 single point, 2 runs (3 k-points, cell with vacuum): 62 s (36 atoms) and 76 s (72 atoms) on 16 vCPUs.", "Together these used 10 vCPU-hours.", "These runs were for 4 cuts of its faces together."]}}